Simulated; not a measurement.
{"formula": "Cs2TeBr6", "space_group": "Fm-3m", "property": "relaxed structure and ground state", "method": {"name": "rVV10", "program": "VASP 6.6.1", "in_general": "The crystal is relaxed with density functional theory in VASP, a plane-wave PAW code, using rVV10, a nonlocal van der Waals functional, with spin. DFT starts from a learned potential's guess (PET-MAD or PET-OMat) where that lies near the starting structure, and from the starting structure too where the guess goes far. A few collinear magnetic orders are tried wherever a moment survives, and the relaxation keeps the starting symmetry unless such an order lowers it. All this is at 0 K, for perfectly ordered crystals, without zero-point energy, spin–orbit coupling or a Hubbard U. VASP gives the energies, forces and stresses, and our own optimiser moves the atoms and the cell, with the stress corrected for the finite cutoff."}, "structure": {"cell": {"a": 10.911}, "sites": [["Cs", "8c", 0.25, 0.25, 0.25], ["Te", "4a", 0, 0, 0], ["Br", "24e", 0.2536, 0, 0]], "relaxed_in": "rVV10", "starting_structure": "a measured one from the Crystallography Open Database", "before_relaxation": {"space_group": "Fm-3m", "cell": {"a": 10.873}, "sites": [["Cs", "8c", 0.25, 0.25, 0.25], ["Te", "4a", 0, 0, 0], ["Br", "24e", 0.2486, 0, 0]]}}, "values": {"volume_Å3_per_atom": 36.08, "density_g_per_cm3": 4.46, "formation_energy_eV_per_atom": -1.124, "band_gap_eV": 1.72, "least_direct_gap_eV": 2.01, "magnetic_order": "none"}, "measured": ["Measured at an unlisted temperature: a = 10.873 Å (Zeitschrift für Naturforschung B 42, 1273, 1987; COD 7222860). The relaxed volume is 1.1% larger. In the measured cell, the relaxed fractional coordinates put every atom within 0.06 Å of its measured place."], "notes_on_the_results": {"notes": ["Relaxed Cs₂TeBr₆: space group Fm-3m, 9 atoms in the primitive cell, 36.08 Å³ per atom, 4.46 g/cm³", "Neighbours: Cs has 12 Br at 3.86 Å [CsBr₁₂ cuboctahedron]. Te has 6 Br at 2.77 Å [TeBr₆ octahedron]. Br has 1 Te at 2.77 Å and 4 Cs at 3.86 Å.", "Formation energy: −1.124 eV per atom, from bcc Cs (space group Im-3m), trigonal Te (space group P3_121) and solid Br₂ (space group Cmce).", "Magnetism: no moments survive from a start with parallel spins.", "Band gap (rVV10): 1.72 eV, indirect, from W to L. The least direct gap is 2.01 eV, at L."]}, "run_times": {"this_calculation": ["VASP, rVV10 single point (9 atoms, 16 k-points, spin-polarised, light settings): 32 s on 16 vCPUs (AMD EPYC).", "The learned potential PET-OMat, finite-difference Hessian to precondition DFT's relaxation, 2 runs (9 atoms): 12 s each on 4 vCPUs (AMD EPYC).", "VASP, rVV10 relaxation, 2 runs (9 atoms): 2.7 min (4×4×4 k-mesh, 3 steps) and 2.8 min (16 k-points, 5 steps) on 16 vCPUs.", "VASP, rVV10 single point with band energies (9 atoms, 3×3×3 k-mesh, bands at 33 k-points): 2.6 min on 16 vCPUs (AMD EPYC).", "Together these used 2.3 vCPU-hours."]}}